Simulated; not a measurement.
{"formula": "C9H8CuN4O3", "space_group": "P-1", "property": "orbital make-up of the electronic states", "method": {"name": "r²SCAN+rVV10, with Löwdin's projections of the states", "program": "our DFT code", "known_error": "In our tests on 61 crystals, our DFT code and VASP agreed within 0.05 eV on a centre and 1 point on a share nine times in ten, but another choice of orbitals often changes a share by 10 to 60% of itself, and typically moves a centre by 0.1 eV, or by 0.3 for an early metal's d and 0.7 for a metal's p."}, "notes": ["Our DFT code projects the states on free atoms' orbitals, made orthogonal by Löwdin's method, and our own script averages over energy, so counts and shares are approximate.", "A shell's centre is the mean energy of the middle 80% of its filled states, over all its element's atoms, and its marks are the means around their 10% and 90% points. Its count includes its share of the bonds, so a formally empty shell has one too.", "What a shell has below the lowest energy that is counted, as in the 2s bands of N, O and F, is left out, so its count can be short.", "Energies are from the valence-band top, and states are counted down to −12 eV. A shell may have gaps between its marks, so its centre is a mean and needn't be a level. Weight in a distant band can pull a mark far out, and the centre too.", "The shares of the highest filled and the lowest empty state are means over any states that are degenerate with them. Those within 0.3 eV can differ, since a flatter band nearby can outweigh that state.", "The rest of the states lies in shells that aren't named, such as most elements' outer s, or in no orbital, as between the atoms. Most metals' empty p shells aren't projected on, so their neighbours' counts and shares take in part of that weight.", "The remaining notes are on the crystal's structure and ground state.", "r²SCAN makes azides too stable beside N₂. So an azide can seem stable though the real one would release energy by giving off N₂.", "Without a U, the gap in r²SCAN+rVV10 of a compound with moments on an open d shell can be several times too narrow.", "r²SCAN+rVV10 can choose the wrong magnetic order, or give one to a crystal that really has none."], "caution": "The crystal's structure or ground state is in some doubt; see the notes after the results.", "values": {"filled_shells": {"Cu 3d": {"electrons_per_atom": 9.3, "centre_eV": -2.08, "lower_mark_eV": -4.4, "upper_mark_eV": -0.5}, "C 2p": {"electrons_per_atom": 2.6, "centre_eV": -5.59, "lower_mark_eV": -9.5, "upper_mark_eV": -2.1}, "O 2p": {"electrons_per_atom": 4.7, "centre_eV": -4.58, "lower_mark_eV": -8.4, "upper_mark_eV": -1.6}, "N 2p": {"electrons_per_atom": 3.3, "centre_eV": -4.91, "lower_mark_eV": -8.1, "upper_mark_eV": -1.0}, "H 1s": {"electrons_per_atom": 0.6, "centre_eV": -6.08, "lower_mark_eV": -9.7, "upper_mark_eV": -3.2}}, "shares_within_0.3_eV_of_the_valence_band_top_percent": {"Cu 3d": 47, "N 2p": 28, "O 2p": 18, "C 2p": 2, "H 1s": 1, "the rest": 4}, "shares_within_0.3_eV_of_the_conduction_band_bottom_percent": {"Cu 3d": 55, "N 2p": 24, "O 2p": 12, "C 2p": 2, "the rest": 6}, "shares_of_the_highest_filled_state_percent": {"Cu 3d": 60, "O 2p": 26, "N 2p": 8, "H 1s": 2, "C 2p": 1, "the rest": 3}, "shares_of_the_lowest_empty_state_percent": {"Cu 3d": 52, "N 2p": 32, "O 2p": 10, "C 2p": 2, "the rest": 4}, "other_spins_edge_below_the_valence_band_top_eV": 0.12, "other_spins_edge_above_the_conduction_band_bottom_eV": 0.67, "top_and_bottom_have_opposite_spins": false}, "structure": {"cell": {"a": 6.203, "b": 8.555, "c": 10.511, "alpha": 101.64, "beta": 96.11, "gamma": 104.63}, "sites": [["Cu", "1a", 0, 0, 0], ["Cu", "1d", 0.5, 0, 0], ["C", "2i", 0.0516, 0.5656, 0.7395], ["C", "2i", 0.0883, 0.7368, 0.4439], ["C", "2i", 0.1258, 0.73, 0.8379], ["C", "2i", 0.1347, 0.3627, 0.5718], ["C", "2i", 0.1602, 0.8876, 0.5429], ["C", "2i", 0.1704, 0.5339, 0.2774], ["C", "2i", 0.204, 0.5131, 0.6644], ["C", "2i", 0.2416, 0.6864, 0.3676], ["C", "2i", 0.3296, 0.3144, 0.9206], ["O", "2i", 0.0286, 0.2105, 0.1235], ["O", "2i", 0.2735, 0.1377, 0.8909], ["O", "2i", 0.336, 0.794, 0.8721], ["N", "2i", 0.2164, 0.0078, 0.6259], ["N", "2i", 0.2595, 0.9682, 0.1147], ["N", "2i", 0.3018, 0.0452, 0.2284], ["N", "2i", 0.3394, 0.1151, 0.3369], ["H", "2i", 0.2482, 0.3206, 0.5104], ["H", "2i", 0.1778, 0.3569, 0.9104], ["H", "2i", 0.2474, 0.0955, 0.7949], ["H", "2i", 0.2851, 0.489, 0.2186], ["H", "2i", 0.3748, 0.5933, 0.6778], ["H", "2i", 0.4169, 0.3594, 0.022], ["H", "2i", 0.4128, 0.7661, 0.3812], ["H", "2i", 0.4419, 0.363, 0.8557]], "relaxed_in": "r²SCAN+rVV10", "starting_structure": "a measured one from the Crystallography Open Database"}, "ground_state": {"method": "r²SCAN+rVV10", "program": "our DFT code", "energy_above_hull_meV_per_atom": 319, "magnetic_order": "ferromagnetic", "kind_of_order_is_decided_in_this_method": false}, "notes_on_the_results": {"notes": ["The remaining notes are on the crystal's structure and ground state.", "Its volume ends 7% smaller than in the measured structure from which it began. The calculation leaves out thermal and zero-point expansion.", "The magnetic order is undecided, since the lowest states are too close to rank with confidence."]}, "run_times": {"this_property": ["Our DFT code, r²SCAN+rVV10 single point with density of states (50 atoms, 45 k-points, 420-point k-mesh for the density of states, spin-polarised): 14 min on 16 vCPUs (AMD EPYC)."]}}